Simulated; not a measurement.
{"formula": "Na4NiIn3O8", "space_group": "R-3m", "property": "relaxed structure and formation energy", "method": {"name": "r²SCAN+U (U = 2.4 eV on Ni)", "program": "dft", "known_error": "On oxides and halides with a U in our tests, it missed measured formation enthalpies by 0.03 eV per atom and volumes by 1% on average. Its competing phases and elements may have used any of our builds. Put on one zero, their energies agreed within 0.13 meV per atom in nine of ten, but about one magnetic run in fifty ended in another state."}, "notes": ["A learned potential took the relaxation's first steps, and DFT finished it. No distortion of lower symmetry was looked for, except any that an order of spins or orbitals brings, so the crystal may be unstable against one.", "The hull is built from a list of measured and predicted phases of these elements, in the same method. Most of those were relaxed by a learned potential and then loosely by DFT, which in a few left the potential's cell as it was.", "The energies of the metals with a U, and of O₂, F₂ and Cl₂, each have a shift that is fitted to measured formation enthalpies.", "The states at the Fermi level are averaged over about 0.1 eV.", "A label such as Na1 counts that element's sites, in the structure's order.", "The formation energy is relative to bcc Na, Ni's fitted energy, tetragonal In and O₂'s fitted energy.", "Our list of phases has no other structure of this formula, so none was compared.", "r²SCAN+U can choose the wrong magnetic order, or give one to a crystal that really has none."], "caution": "Some of these results are doubtful; see the notes after them.", "values": {"formation_energy_eV_per_atom": -1.757, "energy_above_hull_meV_per_atom": 48, "band_gap_eV": 0.0, "states_at_fermi_level_per_eV_per_atom": 0.18, "unenhanced_sommerfeld_coefficient_mJ_per_K2_per_mol_of_atoms": 0.43, "density_g_per_cm3": 5.47, "volume_Å3_per_atom": 11.81, "magnetic_order": "ferromagnetic", "kind_of_order_is_decided_in_this_method": true, "net_moment_μB_per_formula_unit": 1.0, "dimensions_of_bonding": 3, "is_polar": false, "nearest_neighbours_Å": {"Ni–O": 2.08, "In–O": 2.18, "Na–O": 2.39}, "neighbours": {"Na1": "6 O at 2.48 Å [NaO₆ octahedron, angles 84 to 96°]", "Na2": "6 O at 2.39 Å [NaO₆ octahedron, angles 79 to 101°]", "Ni": "6 O at 2.08 Å [NiO₆ octahedron, angles 87 to 93°]", "In": "6 O (2 at 2.18 and 4 at 2.19 Å) [InO₆ octahedron, angles 81 to 99°]", "O1": "3 In at 2.18 Å and 3 Na at 2.39 Å", "O2": "1 Ni at 2.08 Å, 2 In at 2.19 Å and 3 Na (2 at 2.39 and 1 at 2.48 Å)"}, "shortest_distances_of_other_pairs_Å": {"Na–Na": 3.18, "Ni–In": 3.18, "In–In": 3.18, "Na–Ni": 3.27, "Na–In": 3.27}, "lowest_mixture_of_other_formulas": [{"formula": "NaInO2", "space_group": "R-3m", "share_of_atoms": 0.75, "formation_energy_eV_per_atom": -1.954, "structure_is_from": "the Materials Project"}, {"formula": "NaNiO2", "space_group": "C2/m", "share_of_atoms": 0.25, "formation_energy_eV_per_atom": -1.359, "structure_is_from": "the Materials Project"}], "energy_above_that_mixture_meV_per_atom": 48}, "structure": {"cell": {"a": 6.354, "c": 16.217}, "sites": [["Na", "3a", 0, 0, 0], ["Na", "9e", 0.5, 0, 0], ["Ni", "3b", 0, 0, 0.5], ["In", "9d", 0.5, 0, 0.5], ["O", "6c", 0, 0, 0.2391], ["O", "18h", 0.1592, 0.8408, 0.5695]], "relaxed_in": "r²SCAN+U (U = 2.4 eV on Ni)", "before_relaxation": {"source": "a calculated one from the Alexandria database", "space_group": "R-3m", "cell": {"a": 6.448, "c": 16.49}, "sites": [["Na", "3a", 0, 0, 0], ["Na", "9e", 0.5, 0, 0], ["Ni", "3b", 0, 0, 0.5], ["In", "9d", 0.5, 0, 0.5], ["O", "6c", 0, 0, 0.2389], ["O", "18h", 0.1592, 0.8408, 0.5695]]}}, "notes_on_the_results": {"notes": ["Through its 6 O, Na1 shares edges with 6 Na and 6 In, and corners with 6 Ni. Through its 6 O, Na2 shares edges with 6 Na, 2 Ni and 4 In, and corners with 6 In. Through its 6 O, Ni shares edges with 6 Na and 6 In, and corners with 6 Na. Through its 6 O, In shares edges with 6 Na, 2 Ni and 4 In, and corners with 6 Na.", "Occupations of the d shells' natural orbitals, out of 1 for each spin, with U = 2.4 eV on Ni: Ni, majority 1.00 × 3, 0.89 × 2 and minority 1.00 × 3, 0.20 × 2.", "The electrons with a U may settle in several states, and this is the lowest that a search found in this cell.", "Its Fermi level lies about 0.2 eV below a gap of about 2.3 eV, with 1 hole between them for every 16 atoms.", "The crystal comes out as a metal with its U, which suits insulators: a U favours moments, and an order of charges or orbitals that would open a gap can be missed."]}, "run_times": {"relaxation_and_ground_state": ["The learned potential PET-OMat, first guess at the structure, which DFT may not use (16 atoms): 13 s on 4 vCPUs (Intel Xeon).", "r²SCAN+U single point, 12 runs (16 atoms): from 8 s (3×3×3 k-mesh, spin-polarised, light settings) to 34 s (162 k-points, spin-polarised, light settings) on 4 vCPUs (Intel Xeon), summing to 3.6 min.", "r²SCAN+U single point, 10 runs (spin-polarised): from 13 s (16 atoms, 100 k-points, light settings) to 52 s (64 atoms, 64 k-points, light settings) on 16 vCPUs (Intel Xeon), summing to 4.7 min.", "r²SCAN+U search for the lowest filling of the orbitals, 2 runs (16 atoms, 16 k-points, spin-polarised, light settings): 12 to 19 s each on 4 vCPUs (Intel Xeon).", "r²SCAN+U relaxation (16 atoms, 6×6×6 k-mesh, spin-polarised, 6 steps): 8 s on 16 vCPUs (AMD EPYC).", "r²SCAN+U single point with band energies, 2 runs (16 atoms, 1,296 k-points, spin-polarised): 11 s (bands at 13 k-points) and 49 s (bands at 162 k-points) on 16 vCPUs.", "Together these used 1.8 vCPU-hours."]}}